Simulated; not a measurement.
{"formula": "KBiPo2", "space_group": "R-3m", "property": "refractive index and optical absorption", "method": {"name": "r²SCAN+rVV10 by independent particles, moved to HSE06's gap, without excitons, local fields, phonons or spin–orbit coupling", "program": "dft", "known_error": "In our test on PbTe, whose gap spin–orbit coupling nearly closes, this method falsely made it a solar cell of 28% efficiency."}, "notes": ["If p, d or f levels of Bi and Po form a band edge, spin–orbit coupling mixes them, which can shrink the spread between polarisations.", "The onsets share the error of HSE06's gap. In our tests on 56 compounds of Tl, Pb or Bi, HSE06 without spin–orbit coupling missed the measured gap by 0.5 eV on average, and was usually too wide.", "Coordinates of k are in the reciprocal axes of the conventional cell.", "The remaining notes are on the crystal's structure and ground state.", "Nearly all the compounds of Po from which the hull is built are copies of like elements' compounds, so a missing competing phase is likelier than usual.", "Without spin–orbit coupling, the gap in r²SCAN+rVV10 of a compound of Pb, Bi or Po can be far wider than the real one, as it is in PbTe and Bi₂Te₃.", "With spin–orbit coupling a gap in r²SCAN+rVV10 is usually too narrow, so it needn't be nearer the real one than the gap without."], "caution": "Some of these results are doubtful; see the notes after them.", "structure": {"cell": {"a": 4.631, "c": 25.157}, "sites": [["K", "3a", 0, 0, 0], ["Bi", "3b", 0, 0, 0.5], ["Po", "6c", 0, 0, 0.2387]], "relaxed_in": "r²SCAN+rVV10", "starting_structure": "a guess, made by putting other elements into another crystal's structure, with its cell estimated from like compounds, by learned potentials and a fit to DFT's volumes"}, "values": {"refractive_index_at_long_wavelengths": 3.83, "electronic_permittivity": 14.7, "refractive_index_at_589_nm": 4.71, "refractive_index_at_589_nm_by_polarisation": {"across c": 4.85, "along c": 4.53}, "birefringence_at_long_wavelengths": 0.667, "birefringence_at_589_nm": 0.322, "abbe_number": null, "onset_of_direct_absorption_at_1_per_μm_eV": 1.05, "onset_above_band_gap_eV": 0.14, "onset_of_direct_absorption_at_10_per_μm_eV": 1.53, "direct_absorption_at_589_nm_per_μm": 32, "efficiency_of_an_ideal_solar_cell_0.5_μm_thick_by_direct_absorption_percent": 26.0}, "ground_state": {"method": "r²SCAN+rVV10", "program": "dft", "energy_above_hull_meV_per_atom": 0, "magnetic_order": "none"}, "notes_on_the_results": {"notes": ["Spin–orbit coupling takes much of HSE06's gap, so this spectrum, which lacks it, may be far from the real one.", "Every transition is moved up by 0.14 eV, which makes the least direct gap 1.02 eV, as in HSE06. The band gap in HSE06 is 0.92 eV, and without phonons nothing is absorbed between the two.", "The transition across r²SCAN+rVV10's least direct gap, at the zone-boundary point k = (0, 0, 1.5), is allowed: its Kane energy 2|p|²/m is 9.28 eV, as a mean over polarisations (14 across c and 0.00 along c). That is summed over the 2 transitions within about 0.03 eV of the lowest.", "Some polarisation reaches 1 per μm at 1.04 eV, and at 1.44 eV all of them do, a spread of 0.40 eV. By axis, it is first reached at 1.04 eV across c and 1.44 eV along c.", "Up to 8 eV, the mean ε₂, smoothed by 0.1 eV, has peaks of 25 at 2.6 eV and 3.1 at 6.3 eV.", "Light of 589 nm lies above the direct gap, so the index there is the real part of a complex one, which we haven't tested and which can change fast with the wavelength. The mean index rises by 0.0640 from 656 to 486 nm, for an Abbe number of 58.1, which doesn't count, since the crystal absorbs at or near those wavelengths.", "Sunlight (AM1.5G) offers 52.1 mA/cm² above the band gap of 0.92 eV, of which a film 500 nm thick on a mirror, with no reflection at its front, absorbs 45.2 by direct transitions. With only the radiative loss of a perfect absorber with that gap, a film's efficiency would be 26.0%.", "Spin–orbit coupling, which is left out, leaves little or no band gap, and may move the onsets too. A solar cell's efficiency could be far from this one.", "The remaining notes are on the crystal's structure and ground state.", "Spin–orbit coupling takes the ground state's density of states at the Fermi level from 0.00 to 0.08 per eV per atom."]}, "run_times": {"this_property": ["HSE06 single point with band energies (4 atoms, 108 k-points, bands at 4 k-points): 30 s on 16 vCPUs (Intel Xeon).", "r²SCAN+rVV10 single point with independent-particle optics, 2 runs (4 atoms, 256 k-points): 20 s (1 k-point for the optics, 8 empty bands) and 8.7 min (27 empty bands, k·p interpolation between the k-points) on 4 vCPUs (Intel Xeon).", "Together these used 44 vCPU-minutes."]}}